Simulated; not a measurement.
{"formula": "TiV4", "space_group": "P4_2/mnm", "property": "relaxed structure and formation energy", "method": {"name": "r²SCAN", "program": "dft", "known_error": "On magnetic metals in our tests, it missed measured formation enthalpies by 0.08 eV per atom and volumes by 2% on average. Its competing phases and elements may have used any of our builds. Put on one zero, their energies agreed within 0.13 meV per atom in nine of ten, but about one magnetic run in fifty ended in another state."}, "notes": ["A learned potential took the relaxation's first steps, and DFT finished it. No distortion of lower symmetry was looked for, except any that an order of spins or orbitals brings, so the crystal may be unstable against one.", "The hull is built from a list of measured and predicted phases of these elements, in the same method. Most of those were relaxed by a learned potential and then loosely by DFT, which in a few left the potential's cell as it was.", "In our tests the cohesive energies of 22 transition metals missed by 0.4 eV per atom on average, and a compound carries its elements' errors in proportion.", "The states at the Fermi level are averaged over about 0.1 eV.", "A label such as Ti1 counts that element's sites, in the structure's order.", "The formation energy is relative to ω-Ti (lower in r²SCAN than its usual form) and bcc V.", "Our list of phases has no other structure of this formula, so none was compared.", "r²SCAN can give a metal moments that are too large, or that the real one lacks, and can choose the wrong order."], "values": {"formation_energy_eV_per_atom": 0.086, "energy_above_hull_meV_per_atom": 96, "cohesive_energy_eV_per_atom": 4.59, "band_gap_eV": 0.0, "states_at_fermi_level_per_eV_per_atom": 1.05, "unenhanced_sommerfeld_coefficient_mJ_per_K2_per_mol_of_atoms": 2.47, "density_g_per_cm3": 5.86, "volume_Å3_per_atom": 14.26, "magnetic_order": "antiferromagnetic", "kind_of_order_is_decided_in_this_method": true, "net_moment_μB_per_formula_unit": 0.0, "dimensions_of_bonding": 3, "is_polar": false, "nearest_neighbours_Å": {"V–V": 2.38, "Ti–V": 2.61}, "neighbours": {"Ti1": "8 V (4 at 2.61 and 4 at 2.75 Å) and 4 Ti at 2.80 Å [icosahedron]", "Ti2": "12 V at 2.62 to 3.12 Å and 3 Ti (2 at 2.80 and 1 at 2.94 Å)", "V1": "9 V at 2.58 to 2.79 Å and 3 Ti (1 at 2.61 and 2 at 2.84 Å) [icosahedron]", "V2": "13 V at 2.44 to 2.99 Å and 1 Ti at 2.62 Å", "V3": "10 V (2 at 2.38 and 8 at 2.67 to 2.99 Å, the nearest two 180° apart) and 4 Ti (1 at 2.75, 1 at 3.00 and 2 at 3.12 Å)"}, "lowest_mixture_of_other_formulas": [{"formula": "TiV2", "space_group": "I4/mmm", "share_of_atoms": 0.6, "formation_energy_eV_per_atom": -0.016, "structure_is_from": "Alexandria"}, {"formula": "V", "share_of_atoms": 0.4}], "energy_above_that_mixture_meV_per_atom": 96}, "measured": ["Measured on Ti0.2V0.8 (alloy, bcc, Im-3m): Sommerfeld coefficient 10.5 mJ/(K²·mol of atoms)."], "structure": {"cell": {"a": 9.477, "c": 4.762}, "sites": [["Ti", "2a", 0, 0, 0], ["Ti", "4f", 0.3903, 0.3903, 0], ["V", "8i", 0.0681, 0.7333, 0], ["V", "8i", 0.1248, 0.4675, 0], ["V", "8j", 0.1846, 0.1846, 0.25]], "relaxed_in": "r²SCAN", "before_relaxation": {"source": "a calculated one from the Open Quantum Materials Database", "space_group": "P4_2/mnm", "cell": {"a": 9.429, "c": 4.722}, "sites": [["Ti", "2a", 0, 0, 0], ["Ti", "4f", 0.3899, 0.3899, 0], ["V", "8i", 0.0685, 0.7336, 0], ["V", "8i", 0.124, 0.468, 0], ["V", "8j", 0.1847, 0.1847, 0.25]]}}, "run_times": {"relaxation_and_ground_state": ["The learned potential PET-OMat, first guess at the structure, which DFT may not use (30 atoms): 10 s on 4 vCPUs (AMD EPYC).", "r²SCAN single point, 4 runs (30 atoms): from 22 s (72 k-points, light settings) to 96 s (24 k-points, spin-polarised) on 4 vCPUs, summing to 3.6 min.", "r²SCAN single point, 16 runs: from 23 s (30 atoms, 72 k-points, spin-polarised, light settings) to 6.0 min (60 atoms, 45 k-points, spin-polarised, light settings) on 16 vCPUs (Intel Xeon), summing to 16 min.", "r²SCAN relaxation, 3 runs (30 atoms, 90 k-points): from 26 s (7 steps) to 98 s (spin-polarised, 6 steps) on 16 vCPUs (Intel Xeon), summing to 2.6 min.", "r²SCAN single point with band energies (30 atoms, 216 k-points, bands at 119 k-points, spin-polarised): 2.9 min on 16 vCPUs (Intel Xeon).", "Together these used 6.0 vCPU-hours."]}}